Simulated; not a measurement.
{"formula": "CdTe0.486S0.514", "space_group": "F-43m", "property": "random alloy", "of": {"alloy": "CdTe1-xSx", "x": 0.514}, "method": {"name": "r²SCAN+rVV10 on a special quasirandom cell of 70 atoms, at 0 K and without the entropy of mixing; the gap is HSE06's without spin–orbit coupling, self-consistent on one k-point, plus what a dense mesh adds in the end members, and with degenerate band edges averaged", "program": "The DFT code, and icet 4.0 for the arrangement", "known_error": "In our tests on 14 alloys of tetrahedral semiconductors, the gap (with spin–orbit coupling, where that was calculated) was on average 0.2 eV narrower than the measured one (mostly at low temperature); outside the nitrides the bowing was on average 0.1 eV off, and usually too small; and six alloys' interaction parameters lay on average 0.03 eV from those fitted to phase diagrams, usually above."}, "notes": ["The distances are means over each shared site's 4 nearest atoms.", "The formation energy is relative to hcp Cd, trigonal Te and orthorhombic S₈.", "Our list of phases has no other structure of this formula, so none was compared."], "caution": "Some of these results are doubtful; see the notes after them.", "structure": {"cell": {"a": 6.164}, "sites": [["Cd", "4a", 0, 0, 0], [{"Te": 0.486, "S": 0.514}, "4c", 0.25, 0.25, 0.25]], "relaxed_in": "r²SCAN+rVV10", "starting_structure": "one between the relaxed CdTe and CdS, both begun in the structure of CdTe, which is a measured one from the Crystallography Open Database"}, "values": {"band_gap_eV": 1.56, "band_gap_with_spin_orbit_eV": 1.39, "gap_type": "direct", "valence_top_at": "Γ", "conduction_bottom_at": "Γ", "bowing_at_this_x_eV": 1.23, "bowing_with_spin_orbit_eV": 1.39, "end_members_gaps_in_this_structure_eV": {"CdTe": 1.57, "CdS": 2.14}, "mixing_energy_meV_per_atom": 26.2, "interaction_parameter_eV_per_shared_site": 0.21, "formation_energy_eV_per_atom": -0.628, "density_g_per_cm3": 5.41, "volume_Å3_per_atom": 29.27, "volume_above_vegards_law_percent": -0.6, "mean_nearest_neighbour_distances_Å": {"Cd–Te": 2.8, "Cd–S": 2.56}}, "ground_state": {"method": "r²SCAN+rVV10", "program": "dft", "energy_above_hull_meV_per_atom": 28}, "notes_on_the_results": {"notes": ["The valence top is the mean of levels that lie up to 0.20 eV apart in this cell.", "The gap with spin–orbit coupling is HSE06's, less the 0.17 eV that the coupling takes from r²SCAN+rVV10's gap in this cell.", "The structure is the supercell's average, in CdTe's symmetry, and the atoms lie up to 0.44 Å from its sites. A learned potential took the relaxation's first steps, and DFT finished it."]}, "run_times": {"this_property": ["r²SCAN+rVV10 single point, 7 runs (2 atoms): from 2 s (9×9×9 k-mesh) to 13 s (5×5×5 k-mesh) on 4 vCPUs, summing to 44 s.", "r²SCAN+rVV10 relaxation, 2 runs (2 atoms): 12 s (5×5×5 k-mesh, 5 steps) and 13 s (6×6×6 k-mesh, 4 steps) on 4 vCPUs (Intel Xeon).", "r²SCAN+rVV10 relaxation (70 atoms, 2×2×2 k-mesh, 4 steps): 10 min on 16 vCPUs (Intel Xeon).", "r²SCAN+rVV10 single point with band energies, 6 runs (2 atoms): from 1 s (6×6×6 k-mesh, bands at 2 k-points) to 5 s (6×6×6 k-mesh, bands at 45 k-points) on 4 vCPUs, summing to 19 s.", "r²SCAN+rVV10 single point with band energies (70 atoms, 1 k-point, bands at 1 k-point): 54 s on 16 vCPUs (AMD EPYC).", "r²SCAN+rVV10+SOC single point with band energies, 4 runs (2 atoms): from 5 s (35 k-points, bands at 2 k-points) to 15 s (5×5×5 k-mesh, bands at 6 k-points) on 4 vCPUs, summing to 42 s.", "r²SCAN+rVV10+SOC single point with band energies (70 atoms, 1 k-point, bands at 1 k-point): 30 min on 16 vCPUs (AMD EPYC).", "The learned potential PET-MAD, first guess at the structure, which DFT may not use (2 atoms): 9 s on 4 vCPUs (Intel Xeon).", "The learned potential PET-MAD, relaxations of the shaken end members, with the choice of their supercell (70 atoms): 24 s on 4 vCPUs (Intel Xeon).", "HSE06 single point with band energies, 4 runs (2 atoms, bands at 2 k-points): from 6 s to 18 s (both of those: 35 k-points) on 16 vCPUs (AMD EPYC), summing to 44 s.", "icet and the learned potential PET-MAD, search for a special quasirandom structure, and its relaxation to start DFT from (70 atoms): 35 s on 4 vCPUs (Intel Xeon).", "HSE06 single point with unfolded bands (70 atoms, 1 k-point, bands at 1 k-point): 5.6 min on 32 vCPUs (AMD EPYC).", "Together these used 14 vCPU-hours.", "Of these, the runs added for a random alloy's supercell used 14 vCPU-hours.", "Its runs, timed or not, include those on its pure end members."]}}